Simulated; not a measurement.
{"formula": "KPuF4", "space_group": "P4/mmm", "property": "altermagnetism and spin splitting", "method": {"name": "r²SCAN+U (U = 1 eV on Pu)", "program": "dft", "known_error": "Its classing of a given order agreed with a second analysis for all 137 antiferromagnets in our tests, so it is as sure as the calculated order and structure."}, "notes": ["In the calculated order, spins are opposed in all of the Pu–Pu pairs at 4.01 Å and in none at 5.68 Å. The real crystal's pattern can be another.", "The values leave out spin–orbit coupling.", "The remaining notes are on the crystal's structure and ground state.", "The moments on plutonium are the spins alone, without the orbital moment, which opposes the spin and is usually as large or larger. The real moments on plutonium, and their order, may be quite different, or they may vanish. With five 5f electrons plutonium's real moment is about 1 μB at most, and with six it is zero, so a larger spin here doesn't mean a larger real moment.", "An order of f orbitals can distort a crystal far more here than it really does.", "With spin–orbit coupling a gap in r²SCAN+U is usually too narrow, so it needn't be nearer the real one than the gap without.", "r²SCAN+U can choose the wrong magnetic order, or give one to a crystal that really has none."], "caution": "The crystal's structure or ground state is in some doubt; see the notes after the results.", "structure": {"cell": {"a": 4.015, "c": 6.171}, "sites": [["K", "1a", 0, 0, 0], ["Pu", "1d", 0.5, 0.5, 0.5], ["F", "4i", 0, 0.5, 0.2862]], "relaxed_in": "r²SCAN+U (U = 1 eV on Pu)", "starting_structure": "a calculated one, made by putting other elements into a structure from the Materials Project or the Crystallography Open Database and relaxing it with the learned potential PET-OMat"}, "values": {"is_altermagnet": false, "largest_spin_moment_within_a_sphere_μB": 4.47}, "ground_state": {"method": "r²SCAN+U", "program": "dft", "energy_above_hull_meV_per_atom": 0, "magnetic_order": "antiferromagnetic"}, "notes_on_the_results": {"notes": ["It isn't an altermagnet, since a translation takes one spin's atoms to the other's, which makes the two spins' bands the same at every k-point. None of the orders that were searched is one.", "The remaining notes are on the crystal's structure and ground state.", "An order of the f orbitals strains the crystal by up to 1.2% and shifts atoms by up to 0.05 Å, which is averaged out in the structure that is given."]}}